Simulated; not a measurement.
{"formula": "MnPaTeS2", "space_group": "P2_1/m", "property": "refractive index and optical absorption", "method": {"name": "r²SCAN by independent particles, moved to HSE06's gap, without excitons, local fields, phonons or spin–orbit coupling", "program": "dft", "known_error": "We have no test on magnets, and in our tests on 54 other crystals with direct gaps over 1.2 eV, it missed the refractive index measured below the gap by 3% on average."}, "notes": ["Spin–orbit coupling, which is left out, splits a partly filled f shell, and may change the gap and this spectrum markedly.", "HSE06 can hold up moments and open a false gap in a compound that is really a metal, as many with one d electron or a mixed valence are.", "The onsets share the error of HSE06's gap. We have no test on such magnets, and in our tests on four magnetic dioxides of actinides HSE06 missed the measured gap by 0.3 eV on average.", "The remaining notes are on the crystal's structure and ground state.", "Few compounds of Pa have been made, so a missing competing phase is likelier than usual.", "A partly filled 5f shell has several states in r²SCAN, and a calculation can end in one that is up to 0.1 eV per atom above the lowest, with another gap and another ranking of the magnetic orders.", "r²SCAN puts the filled 5f levels of protactinium too high and the empty ones too low, so the real gap may be much wider than r²SCAN's.", "r²SCAN can choose the wrong magnetic order, or give one to a crystal that really has none."], "caution": "Some of these results are doubtful; see the notes after them.", "structure": {"cell": {"a": 7.798, "b": 3.916, "c": 8.414, "beta": 111.17}, "sites": [["Mn", "2e", 0.1765, 0.25, 0.1799], ["Pa", "2e", 0.7818, 0.25, 0.2791], ["Te", "2e", 0.5663, 0.25, 0.8403], ["S", "2e", 0.0643, 0.25, 0.8619], ["S", "2e", 0.1707, 0.25, 0.4735]], "relaxed_in": "r²SCAN", "starting_structure": "a calculated one from the Alexandria database"}, "values": {"refractive_index_at_long_wavelengths": 3.69, "electronic_permittivity": 13.6, "refractive_index_at_589_nm": 3.55, "refractive_index_at_589_nm_by_polarisation": {"along b": 3.4, "at 32° from c": 3.42, "at 11° from a": 3.82}, "birefringence_at_long_wavelengths": 1.022, "birefringence_at_589_nm": 0.421, "abbe_number": null, "onset_of_direct_absorption_at_1_per_μm_eV": 0.88, "onset_above_band_gap_eV": 0.04, "onset_of_direct_absorption_at_10_per_μm_eV": 0.96, "direct_absorption_at_589_nm_per_μm": 24, "efficiency_of_an_ideal_solar_cell_0.5_μm_thick_by_direct_absorption_percent": 26.6}, "ground_state": {"method": "r²SCAN", "program": "dft", "energy_above_hull_meV_per_atom": 69, "magnetic_order": "antiferromagnetic"}, "notes_on_the_results": {"notes": ["Every transition is moved up by 0.45 eV, which makes the least direct gap 0.86 eV, as in HSE06. The band gap in HSE06 is 0.84 eV, and without phonons nothing is absorbed between the two.", "The transition across r²SCAN's least direct gap is forbidden or nearly so: its Kane energy 2|p|²/m is under 0.01 eV. The first transition at that point whose mean Kane energy is 1 eV or more lies 1.81 eV higher. But absorption is strong just above that gap, so the transition across the least direct gap doesn't describe the edge.", "Some polarisation reaches 1 per μm at 0.86 eV, and at 1.00 eV all of them do, a spread of 0.13 eV. The first polarisation lies at 22° from c and the last at 43° from a, 90° apart.", "Up to 8 eV, the mean ε₂, smoothed by 0.1 eV, has peaks of 11 at 1.1 eV, 8.4 at 2.7 eV and 9.3 at 5.2 eV.", "Light of 589 nm lies above the direct gap, so the index there is the real part of a complex one, which we haven't tested and which can change fast with the wavelength. The mean index doesn't rise from 656 nm to 486, where it is 3.84 and 3.28, so it has no Abbe number.", "Sunlight (AM1.5G) offers 52.5 mA/cm² above the band gap of 0.84 eV, of which a film 500 nm thick on a mirror, with no reflection at its front, absorbs 52.1. With only the radiative loss of a perfect absorber with that gap, a film's efficiency would be 26.6%. That is as uncertain as the absorption near the edge.", "The shift exceeds the gap that it corrects, so the strength of the absorption near the edge is uncertain. Where that absorption is strong, the index is uncertain too, even at long wavelengths. In a magnet one shift for all transitions is crude, and those within an ion's own shell, which colour many such crystals, are missing. With Pa, spin–orbit coupling could lower the edge by anything from almost nothing to about 1.2 eV, and no value from this spectrum is corrected for that. If p, d or f levels of Pa and Te form a band edge, spin–orbit coupling mixes them, which can brighten a weak or forbidden transition, though not one that parity forbids, and can shrink the spread between polarisations. r²SCAN misplaces the f levels of Pa, so the transitions from or to them are unreliable.", "The remaining notes are on the crystal's structure and ground state.", "The ground state's moments on protactinium are the spins alone, without the orbital moments that spin–orbit coupling brings. The real moments on protactinium, and their order, may be quite different, or they may vanish."]}, "run_times": {"this_property": ["HSE06 single point with band energies, 3 runs (20 atoms, 18 k-points, spin-polarised): from 25 min to 31 min (both of those: bands at 8 k-points) on 16 vCPUs (Intel Xeon), summing to 83 min.", "PBEsol+U single point, 2 runs (20 atoms, 6 k-points, spin-polarised): 27 to 38 s each on 4 vCPUs (Intel Xeon).", "PBEsol+U search for the lowest filling of the orbitals (20 atoms, 6 k-points, spin-polarised, light settings): 6.9 min on 4 vCPUs (Intel Xeon).", "r²SCAN single point with independent-particle optics, 2 runs (20 atoms, 80 k-points, spin-polarised): 61 s (1 k-point for the optics, 93 empty bands) and 45 min (156 empty bands, k·p interpolation between the k-points) on 16 vCPUs (Intel Xeon).", "Together these used 35 vCPU-hours."]}}